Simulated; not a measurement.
{"formula": "Rb2NaTaSe4", "space_group": "Fddd", "property": "electric field gradients and quadrupole couplings", "method": {"name": "r²SCAN+rVV10", "program": "dft", "known_error": "In our tests on 74 crystals, 83 quadrupole couplings of various elements lay typically 10% from the measured ones, and within 25% four times in five, though small ones can be far off."}, "notes": ["The gradients are for atoms at rest. Vzz is the tensor's principal value of largest size. A coupling is the size of eQVzz/h, for the isotope's tabulated quadrupole moment Q (Stone, IAEA, INDC(NDS)-0833, 2021).", "Spin–orbit coupling is left out, which can move the gradients at and beside Ta. In our tests it moved some heavy elements' by next to nothing, and Bi's in Bi₂Se₃ by over half.", "The remaining notes are on the crystal's structure and ground state.", "The gap in r²SCAN+rVV10 is typically 20 to 30% too narrow, by our tests."], "caution": "Some of these results are doubtful; see the notes after them.", "values": {"sites": {"Rb": {"Vzz_1e21_V_per_m2": 4.25, "asymmetry": 0.81, "isotope": "87Rb", "quadrupole_coupling_size_MHz": 13.7, "highest_NQR_line_MHz": 7.57}, "Na": {"Vzz_1e21_V_per_m2": -1.2, "asymmetry": 0.19, "Vzz_axis": "along a", "isotope": "23Na", "quadrupole_coupling_size_MHz": 3.02, "highest_NQR_line_MHz": 1.52}, "Ta": {"Vzz_1e21_V_per_m2": 1.06, "asymmetry": 0.76, "isotope": "181Ta", "quadrupole_coupling_size_MHz": 81.1, "highest_NQR_line_MHz": 16.3}, "Se": {"Vzz_1e21_V_per_m2": -0.58, "asymmetry": 0.53}}}, "structure": {"origin_choice": 2, "cell": {"a": 6.521, "b": 13.638, "c": 24.881}, "sites": [["Rb", "16g", 0.125, 0.125, 0.3043], ["Na", "8a", 0.125, 0.125, 0.125], ["Ta", "8b", 0.125, 0.125, 0.625], ["Se", "32h", 0.0836, 0.2705, 0.8195]], "relaxed_in": "r²SCAN+rVV10", "starting_structure": "a calculated one from the Alexandria database"}, "ground_state": {"method": "r²SCAN+rVV10", "program": "dft", "energy_above_hull_meV_per_atom": 98, "magnetic_order": "none"}, "notes_on_the_results": {"notes": ["Where the asymmetry is near 1, Vzz's sign and axis say little."]}, "run_times": {"this_property": ["r²SCAN+rVV10 single point with electric field gradients (16 atoms, 80 k-points): 40 s on 16 vCPUs (Intel Xeon)."]}}